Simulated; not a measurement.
{"formula": "NiBi2", "space_group": "C2/m", "property": "orbital make-up of the electronic states", "method": {"name": "r²SCAN, with Löwdin's projections of the states", "program": "our DFT code", "known_error": "In our tests on 61 crystals, our DFT code and VASP agreed within 0.05 eV on a centre and 1 point on a share nine times in ten, but another choice of orbitals often changes a share by 10 to 60% of itself, and typically moves a centre by 0.1 eV, or by 0.3 for an early metal's d and 0.7 for a metal's p."}, "notes": ["Our DFT code projects the states on free atoms' orbitals, made orthogonal by Löwdin's method, and our own script averages over energy, so counts and shares are approximate.", "A shell's centre is the mean energy of the middle 80% of its filled states, over all its element's atoms, and its marks are the means around their 10% and 90% points. Its count includes its share of the bonds, so a formally empty shell has one too.", "Energies are from the Fermi level, and states are counted down to −12 eV, or −17 for Bi 6s and Bi 6p. A shell may have gaps between its marks, so its centre is a mean and needn't be a level. Weight in a distant band can pull a mark far out, and the centre too.", "Densities of states are of both spins, and are converged to about 5%, except beside narrow peaks and in dips. Those at the Fermi level are averaged over about 0.1 eV, so beside a steep edge they take in its tail.", "The rest of the states lies in shells that aren't named, such as most elements' outer s, or in no orbital, as between the atoms. Most metals' empty p shells aren't projected on, so their neighbours' counts and shares take in part of that weight.", "These states are calculated without spin–orbit coupling, which would split Bi 6p.", "The remaining notes are on the crystal's structure and ground state.", "The measured crystal that matches it was made under high pressure, and may be only metastable at normal pressure.", "A real form can lie above another if it is made at high pressure or temperature. DFT can also misrank two forms, as r²SCAN puts rutile above anatase, and hcp Co above bcc."], "caution": "The crystal's structure or ground state is in some doubt; see the notes after the results.", "structure": {"cell": {"a": 13.041, "b": 4.059, "c": 5.555, "beta": 100.13}, "sites": [["Ni", "4i", 0.2307, 0, 0.3506], ["Bi", "4i", 0.1632, 0, 0.8193], ["Bi", "4i", 0.4099, 0, 0.6897]], "relaxed_in": "r²SCAN", "starting_structure": "a measured one from the Crystallography Open Database"}, "values": {"filled_shells": {"Ni 3d": {"electrons_per_atom": 8.9, "centre_eV": -1.93, "lower_mark_eV": -3.3, "upper_mark_eV": -0.9}, "Bi 6s": {"electrons_per_atom": 1.9, "centre_eV": -10.98, "lower_mark_eV": -12.7, "upper_mark_eV": -5.9}, "Bi 6p": {"electrons_per_atom": 3.2, "centre_eV": -3.13, "lower_mark_eV": -6.7, "upper_mark_eV": -0.8}}, "states_at_the_fermi_level_per_eV_per_atom": 0.46, "mean_states_per_eV_per_atom_in_ranges_from_the_fermi_level": {"−1.5 to 0 eV": 0.95, "−0.3 to 0 eV": 0.46, "0 to 0.3 eV": 0.46, "0 to 1.5 eV": 0.46}, "shares_at_the_fermi_level_percent": {"Bi 6p": 57, "Ni 3d": 34, "Bi 6s": 4, "the rest": 5}, "states_at_the_fermi_level_per_eV_per_atom_of_its_element": {"Ni 3d": 0.47, "Bi 6s": 0.03, "Bi 6p": 0.39}}, "ground_state": {"method": "r²SCAN", "program": "our DFT code", "energy_above_hull_meV_per_atom": 21, "magnetic_order": "none"}, "notes_on_the_results": {"notes": ["Within 1.5 eV of the Fermi level the density of states, per eV and atom and averaged over about 0.1 eV, is highest (2.44) at the lower end of that range. Within 1.5 eV of the Fermi level it is lowest (0.39) at +0.75 eV.", "The remaining notes are on the crystal's structure and ground state.", "Another structure of this formula, one built by analogy with a form of NiSb₂, in space group Pnnm, lies 7 meV per atom below the crystal."]}, "run_times": {"this_property": ["Our DFT code, r²SCAN single point with density of states (6 atoms, 567 k-points, 3,468-point k-mesh for the density of states): 25 s on 16 vCPUs (AMD EPYC)."]}}